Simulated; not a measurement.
{"formula": "BaCa2Au3", "space_group": "Cmmm", "property": "plasma frequency and Fermi velocity", "method": {"name": "r²SCAN", "program": "The DFT code and BoltzTraP2 26.3.1", "known_error": "In our tests on 28 metals, its plasma frequencies missed the measured ones by 13% in the median and were mostly too high, most of all in the magnets Fe and FeSn, at 1.7 and 2.6 times the measured."}, "notes": ["BoltzTraP2 interpolated the bands from 602 irreducible k-points. The sums over the Fermi surface are at 300 K, without spin–orbit coupling. The plasma frequency is Drude's, unscreened. All electrons are taken to have one mean free path λ, which isn't calculated. Correlations that make electrons heavier are left out."], "structure": {"cell": {"a": 5.32, "b": 15.85, "c": 3.72}, "sites": [["Ba", "2a", 0, 0, 0], ["Ca", "4i", 0, 0.3316, 0], ["Au", "2c", 0.5, 0, 0.5], ["Au", "4j", 0, 0.181, 0.5]], "relaxed_in": "r²SCAN", "starting_structure": "a calculated one from the Alexandria database"}, "values": {"plasma_frequency_eV": 5.1, "rms_fermi_velocity_1e5_m_per_s": 6.57, "resistivity_times_mean_free_path_1e-16_ohm_m2": 13.2, "lowest_plasma_frequency_eV": 4.84, "highest_plasma_frequency_eV": 5.26, "resistivity_times_mean_free_path_along_best_axis_1e-16_ohm_m2": 12.5, "resistivity_times_mean_free_path_along_worst_axis_1e-16_ohm_m2": 14.6}, "ground_state": {"method": "r²SCAN", "program": "dft", "energy_above_hull_meV_per_atom": 67, "magnetic_order": "none"}, "notes_on_the_results": {"notes": ["The plasma frequency is 5.26 eV along a, 5.20 along c and 4.84 along b, with a root mean square of 5.10. On their own k-mesh, these sums have 0.60 states per eV and atom at the Fermi level.", "The resistivity times λ is 12.5 × 10⁻¹⁶ Ω m² along c, 12.5 along a and 14.6 along b, with a harmonic mean of 13.2."]}, "run_times": {"this_property": ["r²SCAN single point with band energies (6 atoms, 288 k-points, bands at 100 k-points): 26 s on 4 vCPUs (Intel Xeon).", "r²SCAN single point with band energies, 4 runs (6 atoms, 288 k-points): from 16 s (bands at 602 k-points) to 30 s (bands at 320 k-points) on 16 vCPUs (Intel Xeon), summing to 81 s.", "BoltzTraP2, band interpolation and Boltzmann transport, 3 runs (6 atoms, 5 bands): from 10 s (100 irreducible k-points) to 16 s (224 irreducible k-points) on 4 vCPUs (AMD EPYC), summing to 36 s.", "Together these used 26 vCPU-minutes."]}}